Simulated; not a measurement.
{"formula": "RhPb", "space_group": "P6/mmm", "property": "relaxed structure and ground state", "method": {"name": "PBE", "program": "dft", "in_general": "The crystal is relaxed with density functional theory in a plane-wave PAW code, using PBE, a GGA functional, with spin. DFT starts from a learned potential's guess (PET-MAD or PET-OMat) where that lies near the starting structure, and from the starting structure too where the guess goes far. A few collinear magnetic orders are tried wherever a moment survives, and the relaxation keeps the starting symmetry unless such an order lowers it. All this is at 0 K, for perfectly ordered crystals, without zero-point energy, spin–orbit coupling, a Hubbard U or long-range dispersion forces."}, "structure": {"cell": {"a": 5.752, "c": 4.519}, "sites": [["Rh", "3f", 0.5, 0, 0], ["Pb", "1a", 0, 0, 0], ["Pb", "2d", "1/3", "2/3", 0.5]], "relaxed_in": "PBE", "starting_structure": "a measured one from the Crystallography Open Database", "before_relaxation": {"space_group": "P6/mmm", "cell": {"a": 5.678, "c": 4.428}, "sites": [["Rh", "3f", 0.5, 0, 0], ["Pb", "1a", 0, 0, 0], ["Pb", "2d", "1/3", "2/3", 0.5]]}}, "values": {"volume_Å3_per_atom": 21.58, "density_g_per_cm3": 11.93, "formation_energy_eV_per_atom": -0.065, "band_gap_eV": 0.0, "magnetic_order": "none"}, "measured": ["Measured at an unlisted temperature: a = 5.678 Å and c = 4.428 Å (Zeitschrift für Metallkunde 63, 751, 1972; COD 1537877). The relaxed volume is 4.7% larger."], "notes_on_the_results": {"notes": ["Relaxed RhPb: space group P6/mmm, 6 atoms in the primitive cell, 21.58 Å³ per atom, 11.93 g/cm³", "Neighbours: Rh has 6 Pb (4 at 2.80 and 2 at 2.88 Å) and 4 Rh at 2.88 Å. Pb1 has 6 Rh at 2.88 Å. Pb2 has 6 Rh at 2.80 Å and 3 Pb at 3.32 Å.", "Formation energy: −0.065 eV per atom, from fcc Rh (space group Fm-3m) and fcc Pb (space group Fm-3m).", "Magnetism: no moments. No lower state came from starting with parallel spins.", "Band gap (PBE): none, so it is a metal. The density of states at the Fermi level, averaged over about 0.1 eV, is 0.36 per eV per atom."]}, "run_times": {"this_calculation": ["PBE single point, 5 runs (6 atoms): from 5 s (80 k-points, spin-polarised) to 8 s (891 k-points) on 4 vCPUs (AMD EPYC), summing to 32 s.", "PBE relaxation (6 atoms, 441 k-points, 5 steps): 9 s on 4 vCPUs (AMD EPYC).", "PBE single point with band energies (6 atoms, 441 k-points, bands at 166 k-points): 10 s on 4 vCPUs (AMD EPYC).", "Together these used 3.4 vCPU-minutes."]}}